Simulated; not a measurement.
{"formula": "Sn(CH3)2(SCN)2", "space_group": "Pmmn", "property": "Bader charges", "method": {"name": "r²SCAN+rVV10, with Bader's analysis of the density", "program": "our DFT code", "known_error": "In our tests on over 100 crystals, our DFT code's and VASP's mean charges of an element differed by 0.01 e in the median, and by about 0.3 e at most, in perchlorates, where our DFT code's match a calculation with all the electrons."}, "notes": ["Sites are numbered by element in the order of the structure's list, and are given only where an element's atoms differ by 0.05 e or more.", "A Bader charge is not an oxidation state: in a salt it's usually smaller, and in an alloy it also counts how the atoms share the space.", "Our own script averages the atoms' charges, and gives any maximum of the density on a bond between two like atoms of a non-metal or metalloid to those atoms.", "The values leave out spin–orbit coupling.", "The remaining notes are on the crystal's structure and ground state.", "In a crystal of molecules, the gap in r²SCAN+rVV10 was typically 35 to 45% narrower than by G₀W₀ in our tests."], "values": {"mean_charges_e": {"Sn": 1.91, "C": 0.04, "N": -1.51, "H": 0.07, "S": 0.27}, "charges_of_unlike_sites_e": {"C1": 0.52, "C2": -0.44}, "mean_basin_volumes_Å3": {"Sn": 15.3, "C": 11.9, "N": 19.6, "H": 6.5, "S": 30.2}}, "structure": {"origin_choice": 2, "cell": {"a": 7.629, "b": 9.46, "c": 5.599}, "sites": [["Sn", "2a", 0.25, 0.25, 0.0573], ["C", "4e", 0.25, 0.0416, 0.5919], ["C", "4f", 0.5153, 0.25, 0.1633], ["N", "4e", 0.25, 0.0951, 0.7819], ["H", "4f", 0.5247, 0.25, 0.3573], ["H", "8g", 0.0751, 0.6549, 0.9097], ["S", "4e", 0.25, 0.535, 0.3363]], "relaxed_in": "r²SCAN+rVV10", "starting_structure": "a measured one from the Crystallography Open Database"}, "ground_state": {"method": "r²SCAN+rVV10", "program": "our DFT code", "energy_above_hull_meV_per_atom": 285, "magnetic_order": "none"}, "run_times": {"this_property": ["Our DFT code, r²SCAN+rVV10 single point with Bader charges (30 atoms, 90 k-points): 17 s on 16 vCPUs (Intel Xeon)."]}}